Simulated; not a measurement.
{"property": "binding of a point defect to a dislocation", "host": "Ge", "host_structure": "diamond-cubic", "dislocation": "30° Shockley partial", "burgers_vector": "1/6⟨112⟩, 2.32 Å long", "line": "⟨110⟩", "glide_plane": "{111}", "form": "glide set, with its core atoms paired along the line", "defect": "interstitial Li", "series": ["Interstitials at the 30° Shockley partial in Ge, by defect", "Interstitial Li at the dislocations of Ge, by dislocation", "Interstitial Li at the 30° Shockley partial in diamond-cubic elements, by host"], "definition": "The defect's energy in the perfect crystal less that at its best place found at the core, each over the same cell without it, so that a positive value means attraction. The defect is defined by the atoms added and removed, and may take any shape. The main value has the Fermi level at the middle of each method's own gap, and on each side the charge that HSE06 makes stable there, among those found. The cores' own bands keep their filling.", "cell": "A periodic cell of 576 atoms, 16.1 Å long along the line, has two straight dislocations of opposite sign, joined by a ribbon of intrinsic stacking fault. Each lies 19 Å from the nearest other, and the cell was strained to cancel its mean stress, except along the line. One dislocation takes the defect.", "method": "Plane-wave PAW DFT in our DFT code, at 0 K, with no vibrations or spin–orbit coupling. Every run has a cutoff of 330 eV (the middle of its fade, and below the program's default for many elements), with our DFT code's larger frozen core for Ge, and Gaussian smearing of 0.01 eV. r²SCAN relaxed the structures, at its own lattice. The values in HSE06 and a dielectric-dependent r²SCAN hybrid (5.6% exact exchange, which is 1/ε∞ in r²SCAN) are single points on those. Each supercell's energy follows our DFT code's search for lower electronic states, magnetic ones included. The reference is a perfect supercell of 576 atoms with the same length along the line. Forces are under 0.02 eV/Å, at the k-point (¼, ¼, ¼). Charged cells have Kumagai and Oba's correction, with r²SCAN's static permittivity (a mean of 17.7), and the two cells are aligned by the potential at the atoms farthest from the cores. A charge counts only where our own test finds its carriers bound to the defect, and not spread through the cell or along a core. A carrier that only a hybrid's own relaxation would trap is missed.", "search": "At the core the learned potential PET-MAD made 96 relaxations, from unlike hollows and other places and from random leaps. At each charge of the main search another learned potential relaxed 76 starts. In 24 more in all, the interstitial had changed places with a near atom. DFT relaxed 9 structures: the lowest of those, and at other charges its own lowest. The perfect crystal was searched likewise, with 4 in DFT.", "known_errors": "This kind of calculation missed its small check against measurements. In Si, r²SCAN binds neutral O 44% and neutral B 90% more strongly than measured, and neutral Au 53% more weakly, though measurements average over sites. A weaker check of sites, mostly against images of nitride alloys, passed with 9 of 10: in eight cases in GaN, AlN and diamond (four from one experiment) r²SCAN puts the solute on the observed side of the core, as its size alone would, and in GaN it picks the dislocation that gathers more Al, but not the one that gathers more Mg. Binding energies in other hosts, and the charge levels, are unchecked. In 15 repeats, a cell with 1.8 times the atoms changed r²SCAN's binding by 0.025 eV (3%) on average, and by up to 0.08 eV (20%) for a charged dopant in GaAs. In 5, a longer line changed it by 0.016 eV (1%) on average. In 29 random cases, two searches from different seeds, one twice as wide and neither with exchanges of atoms, gave main values within 0.05 eV in 25. For a vacancy and an interstitial in SiC they differed by 0.6 and 0.7 eV (19 and 66%). In 6 cases the energy at some charge differed by over 0.1 eV, so the other charges and the levels are less sure. On 67 bindings in 14 semiconductors, r²SCAN in VASP differed by 0.024 eV (2%) on average, and at most by 0.18 eV (43%), for Cu in InP. That leaves out five in which VASP ended in another spin state, and those in which it gave no value. In 58 tests of r²SCAN, PBEsol and RPBE on small cells, these settings gave forces within 0.5% of those at 600 eV with the default cores.", "doubts": ["Some of these results are doubtful; see the notes after them."], "charge": {"at_the_core": 1, "in_the_perfect_crystal": 1}, "binding_energy_eV": {"r²SCAN": 0.37, "HSE06": 0.34, "dielectric-dependent r²SCAN hybrid": 0.37}, "agreement": "All find attraction. They span 0.03 eV, or 8% of their mean size.", "by_charge": {"+3": {"r²SCAN at the core": "not calculated", "r²SCAN in the perfect crystal": "leaves holes in a band"}, "+1": {"r²SCAN at the core": "10 Ge at 2.79–3.45 Å, 0.0 μB", "r²SCAN in the perfect crystal": "10 Ge at 2.54–2.87 Å, 0.0 μB", "binding_eV": {"r²SCAN": 0.37, "HSE06": 0.34}}, "0": {"r²SCAN at the core": "leaves electrons in a band", "r²SCAN in the perfect crystal": "leaves electrons in a band"}}, "charge_levels": {"about": "Transitions between the charges that count, in eV above the perfect crystal's valence edge, so with no shallow, hydrogen-like ones. HSE06 has only the charges that r²SCAN makes stable in or near its gap, at the core or in the crystal. The core's are given only within the window in which the clean core stays neutral, as judged by the clean array's bands and by opening a bond to trap two carriers.", "r²SCAN": {"crystal's_gap": 0.34, "in_the_perfect_crystal": "none found", "window": [0.09, 0.23], "at_the_core": "none found", "binding_eV_with_the_Fermi_level_at_the_window's_ends": [0.37, 0.37]}, "HSE06": {"crystal's_gap": 0.77, "in_the_perfect_crystal": "none found", "window": [0.11, 0.61], "at_the_core": "none found", "binding_eV_with_the_Fermi_level_at_the_window's_ends": [0.34, 0.34]}}, "by_place": {"about": "r²SCAN's binding at each unlike place that it relaxed, with the charge +1 there and in the perfect crystal.", "columns": ["x from the core's middle (Å)", "y", "the clean site's volume (% over the crystal's)", "nearest atoms", "binding (eV)"], "rows": [[0.0, 1.3, 2.0, "10 Ge at 2.79–3.45 Å", 0.37], [-0.2, -0.4, 4.8, "9 Ge at 2.73–3.32 Å", 0.3], [4.3, -1.3, 3.3, "10 Ge at 2.60–3.13 Å", 0.13], [-4.2, -0.9, 2.1, "10 Ge at 2.55–3.01 Å", 0.05]]}, "structures_in_r²SCAN": {"about": "Of the main states. Atoms are given in Å from the guest, with z along the line, and at the core y normal to {111}. The crystal's nearest neighbours are 2.46 Å apart. An interstitial's clean site is the six nearest atoms of the clean cell. A Löwdin charge depends on its basis, and suits only a comparison of the two places.", "clean_core": {"period_ang": 8.03, "in_8.03_ang_of_line": {"rings_of_3_4_5_or_7_atoms": {"5": 3}, "atoms_without_their_four_usual_neighbours": {}}, "shortest_and_longest_bonds_ang": {"Ge–Ge": [2.41, 2.57]}, "least_and_greatest_bond_angle_deg": [90, 126]}, "at_the_core": {"ang_from_the_core's_middle": 1.3, "side": "the extra half-plane's (compressed)", "clean_site's_Voronoi_volume_percent_over_the_crystal's": 2.0, "electron's_potential_energy_at_the_clean_site_over_the_far_atoms'_eV": 0.07, "nearest_atoms": "10 Ge at 2.79–3.45 Å", "host_atoms_that_moved_over_0.3_bonds": 0, "Lowdin_charge_e": 0.77, "moment_added_to_the_cell_muB": 0.0, "charge_correction_eV": 0.05, "atoms": ["Li 0.00 0.00 0.00", "Ge 0.05 -0.29 2.77", "Ge 0.11 -0.30 -2.80", "Ge -1.94 -1.32 -1.76", "Ge 0.10 2.07 -2.09", "Ge 0.07 2.08 2.09", "Ge -1.06 2.79 0.02", "Ge 2.07 -1.34 1.71", "Ge -3.14 -0.49 0.29", "Ge 3.25 -0.48 -0.33", "Ge -2.11 -1.34 2.39", "Ge 2.25 -1.37 -2.43", "Ge -3.34 1.96 0.20", "Ge 3.47 1.99 -0.20", "Ge 2.38 2.84 1.85", "Ge 2.40 2.85 -2.20", "Ge -1.76 -3.76 -1.27", "Ge 1.84 -3.79 1.24"]}, "in_the_perfect_crystal": {"nearest_atoms": "10 Ge at 2.54–2.87 Å", "host_atoms_that_moved_over_0.3_bonds": 0, "Lowdin_charge_e": 0.75, "moment_added_to_the_cell_muB": 0.0, "charge_correction_eV": 0.05, "atoms": ["Li 0.00 0.00 0.00", "Ge 1.20 -0.85 -2.07", "Ge -2.40 -0.85 0.00", "Ge 1.20 -0.85 2.08", "Ge 0.00 2.55 0.00", "Ge -1.17 -1.65 -2.02", "Ge 1.17 1.66 -2.02", "Ge 2.34 -1.65 0.00", "Ge -2.34 1.66 0.00", "Ge -1.17 -1.65 2.03", "Ge 1.17 1.66 2.03"]}}, "notes_on_the_results": {"doubts": ["Our DFT code warned of gap_may_close in HSE06 and the dielectric-dependent r²SCAN hybrid."]}, "run_times": ["r²SCAN relaxation of the host alone in the dipole's cell, with a search for lower electronic states, in our DFT code (576 atoms): 397 s on 32 vCPUs (AMD EPYC).", "a search of a defect's sites and shapes, with the learned potential PET-MAD, 2 runs (576 atoms): 204 to 529 s each on 16 vCPUs (AMD EPYC).", "r²SCAN relaxation of the defect in the dipole's cell, with a search for lower electronic states, in our DFT code, 9 runs (577 atoms): 484 to 2,324 s each on 32 vCPUs (AMD EPYC, Intel Xeon).", "relaxations with a learned potential, and not DFT, 10 runs (577 atoms): 7 to 17 s each on one shared H100.", "HSE06 single point of the defect in the dipole's cell, with a search for lower electronic states, in our DFT code (577 atoms): 50 s on one H100.", "HSE06 single point of the host alone in the dipole's cell, with a search for lower electronic states, in our DFT code (576 atoms): 48 s on one H200.", "r²SCAN relaxation of carriers that the clean core traps, in the dipole's cell, with a search for lower electronic states, in our DFT code, 2 runs (576 atoms): 408 to 462 s each on 32 vCPUs (AMD EPYC).", "dielectric-dependent r²SCAN hybrid single point of the defect in the dipole's cell, with a search for lower electronic states, in our DFT code (577 atoms): 64 s on one H100.", "dielectric-dependent r²SCAN hybrid single point of the host alone in the dipole's cell, with a search for lower electronic states, in our DFT code (576 atoms): 66 s on one H200.", "r²SCAN relaxation of the host alone in the perfect supercell, with a search for lower electronic states, in our DFT code (576 atoms): 359 s on 32 vCPUs (AMD EPYC).", "r²SCAN relaxation of the defect in the perfect supercell, with a search for lower electronic states, in our DFT code, 4 runs (577 atoms): 392 to 1,393 s each on 32 vCPUs (AMD EPYC).", "HSE06 single point of the defect in the perfect supercell, with a search for lower electronic states, in our DFT code (577 atoms): 50 s on one H100.", "HSE06 single point of the host alone in the perfect supercell, with a search for lower electronic states, in our DFT code (576 atoms): 46 s on one H200.", "dielectric-dependent r²SCAN hybrid single point of the defect in the perfect supercell, with a search for lower electronic states, in our DFT code (577 atoms): 64 s on one H100.", "dielectric-dependent r²SCAN hybrid single point of the host alone in the perfect supercell, with a search for lower electronic states, in our DFT code (576 atoms): 62 s on one H200."]}